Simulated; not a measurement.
{"formula": "V5Al3", "space_group": "I4/mmm", "property": "magnetic ordering temperature, exchange couplings and magnons", "method": {"name": "r²SCAN linear response, with a classical Monte Carlo", "program": "The DFT code and UppASD 6.0.2"}, "notes": ["The spins are turned slightly, with all the electrons free to relax, and the energy is mapped on E = −Σ J e·e over pairs of unit vectors, so a positive J favours parallel spins.", "The response is on a k-mesh of 1,125 points, with 92 empty bands and a smearing of 0.1 eV.", "The Curie–Weiss temperature is much rougher than an ordering temperature, and can have the wrong sign where couplings compete.", "A coupling's neighbours are the number of such pairs that an atom of its first site has, on average.", "An element's sites are numbered as they come in the structure.", "The remaining notes are on the crystal's structure and ground state.", "r²SCAN can give a metal moments that are too large, or that the real one lacks, and can choose the wrong order."], "caution": "Some of these results are doubtful; see the notes after them.", "structure": {"cell": {"a": 3.697, "c": 16.519}, "sites": [["V", "2a", 0, 0, 0], ["V", "8g", 0, 0.5, 0.1264], ["Al", "2b", 0, 0, 0.5], ["Al", "4e", 0, 0, 0.2492]], "relaxed_in": "r²SCAN", "starting_structure": "a calculated one from the Alexandria database"}, "values": {"neel_temperature_K": 217, "mean_field_temperature_K": 445, "curie_weiss_temperature_K": -257, "model_keeps_the_order": true, "magnon_bandwidth_meV": 696, "fastest_magnon_speed_km_per_s": 130, "slowest_magnon_speed_km_per_s": 81, "mean_spins_with_what_they_induce_μB": {"V2": 0.53}, "chief_couplings": [{"pair": "V2–V2", "distance_Å": 2.61, "neighbours": 4, "spins": "opposed", "J_meV": -25.8}, {"pair": "V2–V2", "distance_Å": 3.7, "neighbours": 2, "spins": "parallel", "J_meV": -18.2}, {"pair": "V2–V2", "distance_Å": 3.7, "neighbours": 2, "spins": "parallel", "J_meV": 1.2}, {"pair": "V2–V2", "distance_Å": 4.08, "neighbours": 1, "spins": "opposed", "J_meV": 6.4}, {"pair": "V2–V2", "distance_Å": 4.18, "neighbours": 1, "spins": "parallel", "J_meV": 41.0}, {"pair": "V2–V2", "distance_Å": 4.93, "neighbours": 4, "spins": "opposed", "J_meV": 14.2}, {"pair": "V2–V2", "distance_Å": 5.58, "neighbours": 2, "spins": "parallel", "J_meV": 13.1}, {"pair": "V2–V2", "distance_Å": 5.58, "neighbours": 2, "spins": "parallel", "J_meV": -3.8}, {"pair": "V2–V2", "distance_Å": 5.85, "neighbours": 8, "spins": "opposed", "J_meV": -3.6}]}, "ground_state": {"method": "r²SCAN", "program": "dft", "energy_above_hull_meV_per_atom": 80, "magnetic_order": "antiferromagnetic"}, "notes_on_the_results": {"notes": ["With all its spins parallel, the crystal lies 13 meV per spin above this order in r²SCAN, which is far less than in the model. So its spins don't follow the model, and none of these values can be relied on.", "In this calculation it is a metal.", "All of one atom's couplings add up to: V2 +115 meV. In such a sum each counts as positive where it favours this order. The model fades them out between 7 and 14 Å, and each sum is of the faded ones, though the chief couplings are given whole. In the model, parallel spins lie 91 meV per spin above this order, with the structure held.", "In the model this order is stable against every small turn, so no spiral, canting or other order lies lower.", "Moments this small change their size as they turn, which the model leaves out, so the temperatures may be wrong by a factor of two or more. Couplings that oppose this order cancel 59% of those that favour it. The Monte Carlo's figure is sensitive to errors in that share.", "The magnons are from linear spin-wave theory without anisotropy. The higher magnons would be broadened by the electrons' spin flips. The model holds these small moments at a fixed size, so its magnons may be far off."]}, "run_times": {"this_property": ["r²SCAN single point (8 atoms, 128 k-points, spin-polarised, light settings): 8 s on 4 vCPUs (Intel Xeon).", "r²SCAN single point with exchange couplings (8 atoms, 1,125 k-points, spin-polarised): 64 min on 16 vCPUs (Intel Xeon).", "UppASD, classical Heisenberg Monte Carlo temperature scan with the model's ground state and spin waves (4 spins and 860 couplings per cell, supercells of some thousands of spins): 46 s on 16 vCPUs (AMD EPYC).", "Together these used 17 vCPU-hours."]}}